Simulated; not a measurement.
{"formula": "Sc3RhZn3Ge2", "space_group": "P-62m", "property": "electric field gradients and quadrupole couplings", "method": {"name": "r²SCAN", "program": "dft", "known_error": "In our tests on 74 crystals, 83 quadrupole couplings of various elements lay typically 10% from the measured ones, and within 25% four times in five, though small ones can be far off."}, "notes": ["The gradients are for atoms at rest. Vzz is the tensor's principal value of largest size. A coupling is the size of eQVzz/h, for the isotope's tabulated quadrupole moment Q (Stone, IAEA, INDC(NDS)-0833, 2021)."], "caution": "Some of these results are doubtful; see the notes after them.", "structure": {"cell": {"a": 6.639, "c": 4.027}, "sites": [["Sc", "3f", 0.4094, 0, 0], ["Rh", "1a", 0, 0, 0], ["Zn", "3g", 0.7586, 0, 0.5], ["Ge", "2d", "1/3", "2/3", 0.5]], "relaxed_in": "r²SCAN", "starting_structure": "a guess, made by putting other elements into another crystal's structure, and relaxing or resizing it with learned potentials"}, "values": {"sites": {"Sc": {"Vzz_1e21_V_per_m2": 1.17, "asymmetry": 0.09, "Vzz_axis": "along c", "isotope": "45Sc", "quadrupole_coupling_size_MHz": 6.22, "highest_NQR_line_MHz": 1.33}, "Rh": {"Vzz_1e21_V_per_m2": 1.41, "asymmetry": 0.0}, "Zn": {"Vzz_1e21_V_per_m2": -3.29, "asymmetry": 0.73, "isotope": "67Zn", "quadrupole_coupling_size_MHz": 9.7, "highest_NQR_line_MHz": 2.68}, "Ge": {"Vzz_1e21_V_per_m2": -7.11, "asymmetry": 0.0, "isotope": "73Ge", "quadrupole_coupling_size_MHz": 33.7, "highest_NQR_line_MHz": 5.62}}}, "ground_state": {"method": "r²SCAN", "program": "dft", "energy_above_hull_meV_per_atom": 1, "magnetic_order": "none"}, "notes_on_the_results": {"notes": ["At Rh, Zn and Ge, a coarser mesh of k-points may change the gradient by up to a quarter, or by 0.04 × 10²¹ V/m² where it is small."]}, "run_times": {"this_property": ["r²SCAN single point with electric field gradients (9 atoms, 2,940 k-points): 21 s on 16 vCPUs (AMD EPYC).", "r²SCAN single point with electric field gradients (9 atoms, 1,600 k-points): 39 s on 4 vCPUs (AMD EPYC).", "Together these used 8.2 vCPU-minutes."]}}